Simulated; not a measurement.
{"formula": "GaP", "space_group": "F-43m", "property": "a dopant's or impurity's charge states, levels and formation energy", "of": {"defect": "interstitial Mg"}, "series": ["Guests between the atoms in GaP (F-43m)", "Mg between the atoms in different crystals"], "results": {"r²SCAN": {"method": {"name": "r²SCAN supercell at one k-point, searched from several starting structures in PBEsol, with more supplied afterwards, corrected for its size, and set against HSE06's band edges, with the energies of the states that are stable or nearly so from a larger supercell of 128 atoms", "program": "VASP 6.6.1 for the supercells and the alignment of the band edges, and our DFT code for the host's permittivities, gap in HSE06 and competing phases, with our own scripts for the search, the relaxations and the size correction", "known_error": "As it's run here, against 10 measured levels of interstitials (all in Si or Ge), this method was 0.08 eV off on average, or 7% of the gap (18% at worst), where guessing mid-gap is 27% off. Any that it didn't find in the gap (2) count as at its edge. That passed our mark. The tests of the method as it's run here weren't blind: the calculation, and our rules for which values count, were refined after results on those cases had been seen, though nothing was fitted to them. Formation energies were checked only for 8 interstitial 3d metals in Si, and were 0.43 eV (16%) from measured ones on average, and mostly too low.", "formation_energies": "They are VASP's, all raised by 0.01 eV, which is our DFT code's difference from it on single points at a charge of +2, each with its own elements. That is because VASP's PAW files here are lighter."}, "values": {"host_band_gap_in_HSE06_eV": 2.26, "stable_charges": [2, 0], "transition_levels": [{"charges": "+2/0", "above_valence_band_eV": 1.58, "below_conduction_band_eV": 0.68}], "formation_energy_with_fermi_level_at_valence_band_top_eV": {"+2": 0.36, "+1": 2.46, "0": 3.51, "-1": 6.31}, "formation_energy_with_fermi_level_in_mid_gap_eV": 2.62, "growth_for_these_energies": {"favours_the_defect": "most", "chemical_potentials_from_elements_at_0_K_eV": {"Mg": -0.67}, "in_equilibrium_with": ["elemental Ga", "solid Mg₃P₂ from the Materials Project"]}}, "bader_charges": {"method": "Bader's partition of r²SCAN's density in our DFT code, on VASP's structures and spins, in units of e. They are usually much smaller than formal charges.", "by_the_cell's_charge": {"+2": {"guest": 1.65, "nearest_neighbours": [{"element": "Ga", "count": 6, "mean_charge": 0.87, "in_the_perfect_crystal": 0.92}, {"element": "P", "count": 4, "mean_charge": -1.13, "in_the_perfect_crystal": -0.92}]}, "0": {"guest": 1.61, "nearest_neighbours": [{"element": "Ga", "count": 1, "mean_charge": 0.33, "in_the_perfect_crystal": 0.92}, {"element": "P", "count": 4, "mean_charge": -1.16, "in_the_perfect_crystal": -0.92}]}}}, "second_code": {"method": "Our DFT code repeated the stable states in r²SCAN as single points on VASP's structures and spins, with its own PAW files and its own energies of the elements. It then searched each for a lower electronic state, with the spin free and the atoms held. The structures, the band edges, any change in a larger supercell and any hydrogen-like estimate are taken from the first calculation, so those aren't checked.", "levels_above_valence_band": {"(+2/0)": {"VASP_eV": 1.58, "dft_eV": 1.58, "difference_as_percent_of_the_gap": 0.3}}, "formation_energy_from_the_elements_in_mid_gap": {"VASP_eV": 1.93, "dft_eV": 1.94, "difference_as_percent": 0.5}, "search_by_charge": {"+2": "It found no state more than 0.05 eV lower.", "0": "It found no state more than 0.05 eV lower."}}}, "HSE06": {"method": {"name": "HSE06 supercell at one k-point, with the atoms relaxed from where r²SCAN left them after a search in PBEsol, and from the structures that were supplied afterwards, and corrected for its size, with r²SCAN's changes of energy in a larger supercell of 128 atoms", "program": "Our DFT code, after the semilocal runs in VASP 6.6.1, with our own scripts for the search, the relaxations and the size correction", "known_error": "As it's run here, against 9 measured levels of interstitials (all in Si or Ge), this method was 0.13 eV off on average, or 12% of the gap (28% at worst), where guessing mid-gap is 26% off. Any that it didn't find in the gap (2) count as at its edge. That missed our pass mark, since it lacked over a fifth of the levels. It gave no value for 1 more. The tests of the method as it's run here weren't blind: the calculation, and our rules for which values count, were refined after results on those cases had been seen, though nothing was fitted to them."}, "values": {"host_band_gap_eV": 2.26, "stable_charges": [2, 0], "transition_levels": [{"charges": "+2/0", "above_valence_band_eV": 1.62, "below_conduction_band_eV": 0.64}]}}, "DD-RSH-CAM": {"method": {"name": "DD-RSH-CAM supercell at one k-point, with the atoms relaxed from where r²SCAN left them after a search in PBEsol, and from the structures that were supplied afterwards, and corrected for its size, with r²SCAN's changes of energy in a larger supercell of 128 atoms", "program": "Our DFT code, after the semilocal runs in VASP 6.6.1, with our own scripts for the search, the relaxations and the size correction", "known_error": "As it's run here, against 9 measured levels of interstitials (all in Si or Ge), this method was 0.23 eV off on average, or 20% of the gap (54% at worst), and mostly too high, where guessing mid-gap is 26% off. Any that it didn't find in the gap (2) count as at its edge. That missed our pass mark, since it lacked over a fifth of the levels. It gave no value for 1 more. The tests of the method as it's run here weren't blind: the calculation, and our rules for which values count, were refined after results on those cases had been seen, though nothing was fitted to them."}, "values": {"host_band_gap_eV": 2.31, "stable_charges": [2, 0], "transition_levels": [{"charges": "+2/0", "above_valence_band_eV": 1.7, "below_conduction_band_eV": 0.61}]}}}, "agreement": "The functionals r²SCAN, HSE06 and DD-RSH-CAM agree that this defect can turn positive (a donor level), and that it is stable at a charge of +2 and 0. A level counts here however deep it is, and needn't dope the crystal. The one level that can be compared is (+2/0): r²SCAN, HSE06 and DD-RSH-CAM put it 70%, 72% and 74% of the way up their gaps, and differ by 4% of the gap. These results aren't independent: they share the structures that were supplied, the hybrids otherwise start from r²SCAN's structures and spins, or from each other's, and try no other charge, and r²SCAN takes HSE06's band edges.", "formation_energy_from_the_elements_in_mid_gap": {"about": "The guest comes from its element at 0 K, and any atom that it replaces returns to its own, so no compound limits their chemical potentials. The Fermi level is in the middle of HSE06's gap, and each method has its own lowest charge there. The elements have r²SCAN's structures and magnetic orders in each method, but for weak moments and moves worth under 0.05 eV, and any change that r²SCAN found in a larger supercell is added in each. Unless it's noted otherwise, the r²SCAN and rev-vdW-DF2 values are VASP's, shifted by our DFT code's difference from it on single points in r²SCAN. The HSE06 value comes from the same code and supercells as its levels, with no dispersion forces. The rev-vdW-DF2 value comes from single points in VASP on r²SCAN's structures and spins, at each charge within 0.5 eV of the lowest in r²SCAN. HSE06's and rev-vdW-DF2's formation energies haven't been checked against measurements.", "r²SCAN": {"program": "VASP, shifted towards our DFT code", "charge": 2, "energy_eV": 1.94}, "HSE06": {"program": "our DFT code", "charge": 2, "energy_eV": 1.99, "by_charge_with_fermi_level_at_valence_band_top_eV": {"+2": -0.27, "0": 2.98}}, "rev-vdW-DF2": {"program": "VASP, shifted towards our DFT code", "charge": 2, "energy_eV": 2.04}, "agreement": {"on_the_sign": "they agree", "spread_eV": 0.1, "spread_as_percent_of_the_mean_size": 5}}, "explaining_quantities": {"about": "These are for the first supercell, and the charges that came out stable, except those whose energy is only an estimate. Each functional relaxes from the last one's structure, and stops once it's predicted to gain under 8 meV more (16 in r²SCAN, after its first step), so distances may be a few hundredths of an Å off its own minimum, or still the last one's. One k-point can split bonds that should be equal, by as much as 6% for a soft centre in a narrow gap, and so a splitting of that size doesn't show a real distortion. A guest's move off its site may be false too. Orbitals are Kohn–Sham ones at the supercell's one k-point, which misses the band edges, and count from that functional's own valence-band top with no correction for the cell's charge, so they aren't transition levels. The nearest atoms needn't all be bonded.", "host_band_edges_on_r²SCAN's_structure_with_the_mean_potentials_aligned": {"r²SCAN": {"valence_band_top_eV": 0.0, "conduction_band_bottom_eV": 1.85}, "HSE06": {"valence_band_top_eV": -0.25, "conduction_band_bottom_eV": 2.01}}, "host_static_permittivity_in_r²SCAN_principal_values": [11.4, 11.4, 11.4], "r²SCAN": {"moments_and_shares": "within VASP's atomic spheres", "by_charge": {"+2": {"no_atom_moved_in_this_functional": true, "nearest_atoms_Å": {"P": [2.42, 2.42, 2.44, 2.45], "Ga": [2.84, 2.84, 2.84, 2.84, 2.84, 2.85]}, "largest_move_of_a_host_atom_Å": 0.12, "the_cell's_moment_μB": 0, "highest_filled_orbital": {"eV": -0.22, "percent_on_the_guest": 0}, "lowest_empty_orbital": {"eV": 1.96, "percent_on_the_guest": 9}}, "0": {"nearest_atoms_Å": {"P": [2.32, 2.55, 2.56, 2.56], "Ga": [2.5]}, "largest_move_of_a_host_atom_Å": 2.12, "the_cell's_moment_μB": 0, "highest_filled_orbital": {"eV": 0.52, "percent_on_the_guest": 1}, "lowest_empty_orbital": {"eV": 2.18, "percent_on_the_guest": 0}}}}, "HSE06": {"moments_and_shares": "Hirshfeld's and Voronoi's, in our DFT code", "by_charge": {"+2": {"nearest_atoms_Å": {"P": [2.41, 2.41, 2.43, 2.43], "Ga": [2.84, 2.85, 2.85, 2.85, 2.85, 2.86]}, "largest_move_of_a_host_atom_Å": 0.13, "the_cell's_moment_μB": 0, "highest_filled_orbital": {"eV": -0.28, "percent_on_the_guest": 0}, "lowest_empty_orbital": {"eV": 2.39, "percent_on_the_guest": 9}}, "0": {"nearest_atoms_Å": {"P": [2.32, 2.55, 2.56, 2.56], "Ga": [2.51]}, "largest_move_of_a_host_atom_Å": 2.12, "the_cell's_moment_μB": 0, "highest_filled_orbital": {"eV": 0.65, "percent_on_the_guest": 2}, "lowest_empty_orbital": {"eV": 2.62, "percent_on_the_guest": 1}}}}, "DD-RSH-CAM": {"moments_and_shares": "Hirshfeld's and Voronoi's, in our DFT code", "by_charge": {"+2": {"nearest_atoms_Å": {"P": [2.41, 2.41, 2.42, 2.43], "Ga": [2.84, 2.85, 2.85, 2.85, 2.85, 2.86]}, "largest_move_of_a_host_atom_Å": 0.13, "the_cell's_moment_μB": 0, "highest_filled_orbital": {"eV": -0.28, "percent_on_the_guest": 0}, "lowest_empty_orbital": {"eV": 2.46, "percent_on_the_guest": 8}}, "0": {"nearest_atoms_Å": {"P": [2.31, 2.54, 2.55, 2.55], "Ga": [2.51]}, "largest_move_of_a_host_atom_Å": 2.12, "the_cell's_moment_μB": 0, "highest_filled_orbital": {"eV": 0.71, "percent_on_the_guest": 2}, "lowest_empty_orbital": {"eV": 2.69, "percent_on_the_guest": 1}}}}}, "structure": {"host": {"relaxed_in": "r²SCAN", "relaxed_by": "our DFT code", "cell": {"a": 5.452}, "sites": [["Ga", "4a", 0, 0, 0], ["P", "4c", 0.25, 0.25, 0.25]], "starting_structure": "a measured one from the Crystallography Open Database"}, "defect_in_r²SCAN": {"supercell_vectors_Å": [[-8.178, 0.0, 8.178], [0.0, 8.178, 8.178], [-8.178, 8.178, 0.0]], "the_16_nearest_atoms_from_the_guest_by_charge_Å": {"+2": [["P", -1.4, 1.4, 1.4], ["P", 1.4, 1.4, -1.4], ["P", -1.41, -1.41, -1.41], ["P", 1.41, -1.41, 1.41], ["Ga", 0.0, -2.84, 0.0], ["Ga", -2.84, 0.01, -0.01], ["Ga", 0.01, 0.0, 2.84], ["Ga", 2.84, 0.0, 0.01], ["Ga", -0.01, 0.0, -2.84], ["Ga", 0.0, 2.85, 0.0], ["P", -4.1, -1.38, 1.38], ["P", -1.37, -1.38, 4.11], ["P", -1.38, -4.11, 1.38], ["P", 1.38, -1.38, -4.11], ["P", 4.11, -1.38, -1.38], ["P", 1.38, -4.11, -1.38]], "0": [["P", 1.36, -1.3, -1.37], ["Ga", -1.43, 1.47, 1.42], ["P", -1.62, -1.16, 1.59], ["P", -1.55, 1.63, -1.22], ["P", 1.2, 1.65, 1.55], ["Ga", 2.56, -2.5, 0.19], ["Ga", -0.21, -2.49, -2.58], ["Ga", 2.55, 0.27, -2.57], ["Ga", -0.21, -2.47, 2.93], ["Ga", -2.95, -2.47, 0.19], ["Ga", 2.51, 0.28, 2.91], ["Ga", -2.93, 0.27, -2.53], ["Ga", 2.53, 2.99, 0.18], ["Ga", -0.2, 2.99, -2.55], ["Ga", -3.02, 0.19, 3.0], ["Ga", -2.98, 3.04, 0.11]]}}}, "notes": {"on all the methods": ["Charges from +2 to −2 were calculated, in a supercell of 54 atoms whose images lie 11.6 Å apart. There, at one mean-value k-point, away from Γ, VASP relaxed 75 defect structures with PBEsol, and then, with r²SCAN, the best at each charge that the defect held. A relaxation stops, often at its first step in the second functional, once it is predicted to gain under 4 meV more in the first or 8 meV in the second (16 after its first step), and that gain is counted. One that runs out of steps may have up to 50 meV left. The size correction (after Kumagai and Oba) uses a static permittivity of 11.4. Of the structures in PBEsol, 48 began from random places, at charges of +2, +1, 0 and −1, and 18 of these came to no usable end. Where PBEsol left other forms near the best there, the lowest few were relaxed in r²SCAN too. Last, eight in PBEsol began from the best structure of a nearby charge. That stage, with its finds carried to nearby charges, lowered the first supercell's own state by 0.79 eV at 0, 0.95 eV at −1 and 1.01 eV at −2. After all that, two more structures were supplied, since other runs of ours suggested a lower state or a further stable charge. At 0 and −1 there were two that we had reached by relaxations, at this charge or others, from a structure that our searches by DFT had found for another guest in this crystal. Each was relaxed in r²SCAN in the first supercell and, if it was sound there, in the larger one, which decides. That lowered r²SCAN's own state by 0.32 eV at 0. At −1 it came to no usable end in r²SCAN. Each form that we had reached so was also tried in PBEsol at any nearby charge where it seemed promising, and only the best were supplied.", "But for what was supplied, only its likeliest places and some random ones were calculated, so a lower one may have been missed.", "A guest that takes a host atom's site, and leaves that atom between the others, can count as this defect too, but the search often misses such forms. The values aren't compared with those of the two as separate defects, which may cost less.", "At a charge of 0 it has in effect taken one Ga's site in the first supercell, so the atom without a site is the host's.", "Only the nearest neighbours are listed, so longer bonds may be left out.", "Every value leaves out spin–orbit coupling, which in r²SCAN narrows the host's gap by 0.03 eV (1%).", "The host was relaxed with its symmetry kept. On a coarser k-mesh that both codes took, VASP's gap with the supercell's PAW files differs from our DFT code's in HSE06 by +0.000 eV (+0.0%), and in DD-RSH-CAM by +0.011 eV (+0.5%).", "DD-RSH-CAM's share of exact exchange comes from the electronic permittivity in r²SCAN, and wasn't made self-consistent. Fitted to the screening in the random-phase approximation on r²SCAN's bands, its inverse range is 1.25 Å⁻¹.", "The search can still miss a lower structure. In 91 settled defects of a random sample, twelve further random starting structures at each charge that they held lowered the least energy at some Fermi level by over 0.1 eV in 11, in r²SCAN's first supercell. The median of those falls was 0.4 eV (17% of the gap), and the largest 1.9 eV. Counting unstable charges too, 27 of 424 states fell by over 0.1 eV. This record's values include no such further random structures.", "To scale any error here, 0.1 eV is 4.4% of this crystal's gap in HSE06. The tests and other runs of ours that the methods' notes cite mostly used earlier builds of the programs."], "on r²SCAN": ["Aligned by the mean electrostatic potential, HSE06's valence-band top lies 0.25 eV below r²SCAN's, and its conduction-band bottom 0.16 eV above r²SCAN's, whose gap is 1.85 eV with the supercell's settings. Unless it is said below, a deep level stays put while those edges move, so its depth changes by that edge's shift.", "With r²SCAN, VASP also relaxed the states that are stable or nearly so in a larger supercell, of 128 atoms whose images lie 15.4 Å apart, and corrected them likewise. That changed their energies by −0.02 eV at +2, −0.02 eV at +1, −0.14 eV at 0 and −0.13 eV at −1. The results include those changes, while the structures are the first cell's. Any other charge takes the change of the nearest one that was repeated. Counting from the valence-band top, the first cell alone gave (+2/0) at 1.64 eV.", "The level (+2/0) takes more than one electron at once (negative U), and there the charge +1 lies 0.52 eV higher.", "At a charge of +2, it has 4 P at 2.43 Å and 6 Ga at 2.84 Å. At a charge of 0, it has 4 P at 2.32 to 2.56 Å and 1 Ga at 2.50 Å, and one Ga atom has moved 2.1 Å away from it.", "From its element at 0 K, whatever else that would form, it costs 0.67 eV less.", "These further numbers aren't settled. At a charge of +1 the search for a trapped electron found one that is bound by 0.45 eV, but only 16% of it lies on its leading atom. The distortion that traps the electron costs 0.48 eV, so that its light would peak at 1.33 eV.", "With the Fermi level at the valence-band top, the formation energy is 9.22 eV at a charge of −2. By these runs that charge is never stable, and in a larger cell the defect may not keep it.", "At a charge of −1, where it isn't stable, the last carriers may be the band's own, which only so small a cell holds near the defect.", "The chemical potentials rest on energies at 0 K in r²SCAN, by our DFT code, of the elements, the host and any competing phases, each relaxed within its symmetry and searched for lower magnetic states in small cells. Those phases were picked from lists of known and predicted crystals by earlier calculations and learned potentials' estimates, so one may have been missed. Unmeasured cells that seem to be only the host with a little of the guest weren't counted."], "on HSE06": ["Our DFT code then relaxed the perfect cell and seven of the defect's structures in HSE06, on the same lattice. The perfect cell's atoms hardly moved. The valence-band top is the perfect cell's highest level, moved by HSE06's step from its k-point to the true top, and the gap of 2.3 eV is HSE06's by our DFT code.", "At each structure's end our DFT code searched for a lower electronic state, with the net spin free. The atoms were held in that search, so it can miss a state that is lower only once they have moved. For the states that count it found none more than 0.03 eV lower.", "Last, this hybrid relaxed the defect straight from each supplied structure. At 0 that gave the state that counts, whose gain on relaxing is from there. At −1 that came to no usable end.", "With r²SCAN, VASP also relaxed the states that are stable or nearly so in a larger supercell, of 128 atoms whose images lie 15.4 Å apart, and corrected them likewise. That changed their energies by −0.02 eV at +2, −0.02 eV at +1, −0.14 eV at 0 and −0.13 eV at −1. HSE06 wasn't run in that cell, and its energies at those charges are given the same changes. Any other charge takes the change of the nearest one that was repeated.", "As the Fermi level rises through the gap, the defect's charge goes from +2 to 0. (+2/0) lies 1.62 eV above the valence-band top and 0.64 eV below the conduction-band bottom. It takes more than one electron at once (negative U), and there the charge +1 lies 0.36 eV higher. No negative state was found to be stable in the gap (though the crossing (0/−1) lies only 0.43 eV inside the conduction band).", "Counting from the valence-band top, the study from r²SCAN's energies, in the same gap, has (+2/0) at 1.58 eV.", "At a charge of +2, it has 4 P at 2.42 Å and 6 Ga at 2.85 Å. At a charge of 0, it has 4 P at 2.32 to 2.56 Å and 1 Ga at 2.51 Å, and one Ga atom has moved 2.1 Å away from it.", "The defect's own relaxation in HSE06 gained 0.00 eV at +2, 0.01 eV at +1, 0.01 eV at 0, 0.01 eV at −1 and 0.02 eV at −2.", "The following capture's numbers are only for information, and aren't settled, since one of its two states isn't counted as stable. At a charge of 0 the defect can capture a hole from the valence-band top, which frees 1.26 eV. The atoms then rearrange, by 20.4 amu^½ Å in mass-weighted distance, and give 0.79 eV to phonons, so the emission peaks at 0.47 eV. An atom moves by 1.5 Å or more, even to the nearest copy of the final structure. Any error in HSE06's gap passes into these energies. So this capture's relaxation may include a step from one well to another, which one pair of parabolas doesn't describe, and no phonon energy, Huang–Rhys factor, barrier or width is given. This capture is at the level (+1/0), 1.26 eV above the valence-band top and 1.00 eV below the conduction-band bottom. That isn't among the levels above, since the state at a charge of +1 misses being stable by 0.36 eV where it comes nearest. In that state, with one unpaired electron and 50% of the atoms' spin on two Ga, three P and one Mg, it has 4 Ga at 2.60 Å and 6 P at 2.63 to 2.76 Å. The guest has a host atom's site at a charge of 0 but not at +1, so the zero-phonon line and any relaxation energy include that rearrangement, which a capture may not bring about."], "on DD-RSH-CAM": ["Our DFT code then relaxed the perfect cell and seven of the defect's structures in DD-RSH-CAM, on the same lattice. The perfect cell's atoms hardly moved. The valence-band top is the perfect cell's highest level, moved by DD-RSH-CAM's step from its k-point to the true top, and the gap of 2.3 eV is DD-RSH-CAM's by our DFT code. DD-RSH-CAM's share of exact exchange falls from 100% at short range to 11% at long range, which is the inverse of the crystal's electronic permittivity, and is half way between at 0.4 Å.", "At each structure's end our DFT code searched for a lower electronic state, with the net spin free. The atoms were held in that search, so it can miss a state that is lower only once they have moved. For the states that count it found none more than 0.03 eV lower.", "Last, this hybrid relaxed the defect straight from each supplied structure. At 0 that gave the state that counts, whose gain on relaxing is from there. At −1 that came to no usable end.", "With r²SCAN, VASP also relaxed the states that are stable or nearly so in a larger supercell, of 128 atoms whose images lie 15.4 Å apart, and corrected them likewise. That changed their energies by −0.02 eV at +2, −0.02 eV at +1, −0.14 eV at 0 and −0.13 eV at −1. DD-RSH-CAM wasn't run in that cell, and its energies at those charges are given the same changes. Any other charge takes the change of the nearest one that was repeated.", "As the Fermi level rises through the gap, the defect's charge goes from +2 to 0. (+2/0) lies 1.70 eV above the valence-band top and 0.61 eV below the conduction-band bottom. It takes more than one electron at once (negative U), and there the charge +1 lies 0.31 eV higher. No negative state was found to be stable in the gap (though the crossing (0/−1) lies only 0.34 eV inside the conduction band).", "Counting from the valence-band top, the study from r²SCAN's energies, in HSE06's gap of 2.3 eV, has (+2/0) at 1.58 eV. That puts (+2/0) 0.68 eV below HSE06's conduction-band bottom.", "At a charge of +2, it has 4 P at 2.42 Å and 6 Ga at 2.85 Å. At a charge of 0, it has 4 P at 2.31 to 2.55 Å and 1 Ga at 2.51 Å, and one Ga atom has moved 2.1 Å away from it.", "The defect's own relaxation in DD-RSH-CAM gained 0.01 eV at +2, 0.02 eV at +1, 0.02 eV at 0, 0.02 eV at −1 and 0.03 eV at −2.", "The following capture's numbers are only for information, and aren't settled, since one of its two states isn't counted as stable. At a charge of 0 the defect can capture a hole from the valence-band top, which frees 1.40 eV. The atoms then rearrange, by 20.4 amu^½ Å in mass-weighted distance, and give 0.81 eV to phonons, so the emission peaks at 0.59 eV. An atom moves by 1.5 Å or more, even to the nearest copy of the final structure. Any error in DD-RSH-CAM's gap passes into these energies. So this capture's relaxation may include a step from one well to another, which one pair of parabolas doesn't describe, and no phonon energy, Huang–Rhys factor, barrier or width is given. This capture is at the level (+1/0), 1.40 eV above the valence-band top and 0.92 eV below the conduction-band bottom. That isn't among the levels above, since the state at a charge of +1 misses being stable by 0.31 eV where it comes nearest. In that state, with one unpaired electron and 45% of the atoms' spin on two Ga, one Mg and three P, it has 4 Ga at 2.60 Å and 6 P at 2.64 to 2.75 Å. The guest has a host atom's site at a charge of 0 but not at +1, so the zero-phonon line and any relaxation energy include that rearrangement, which a capture may not bring about."]}, "run_times": ["HSE06 single point, with a search for lower states, in our DFT code (54 atoms): 87 s on 8 vCPUs (AMD EPYC).", "HSE06 relaxation, with a search for lower states, in our DFT code, 6 runs (54 to 55 atoms): 44 to 508 s each on 8 vCPUs (AMD EPYC, Intel Xeon).", "HSE06 band edges of the host in our DFT code (2 atoms): 6 s on 16 vCPUs (AMD EPYC).", "DD-RSH-CAM single point, with a search for lower states, in our DFT code (54 atoms): 125 s on 8 vCPUs (AMD EPYC).", "DD-RSH-CAM relaxation, with a search for lower states, in our DFT code, 6 runs (54 to 55 atoms): 57 to 1,306 s each on 8 vCPUs (AMD EPYC, Intel Xeon).", "DD-RSH-CAM band edges of the host in our DFT code (2 atoms): 6 s on 16 vCPUs (AMD EPYC).", "HSE06 relaxation, with a search for lower states, in our DFT code, 3 runs (55 atoms): 12 to 20 s each on one H100.", "HSE06 single point, with a search for lower states, in our DFT code (55 atoms): 11 s on one H100.", "DD-RSH-CAM relaxation, with a search for lower states, in our DFT code, 3 runs (55 atoms): 16 to 57 s each on one H100.", "DD-RSH-CAM single point, with a search for lower states, in our DFT code (55 atoms): 15 s on one H100.", "HSE06 single point of a reference in our DFT code (2 atoms): 17 s on 8 vCPUs (AMD EPYC).", "r²SCAN single point, with a search for lower states, in our DFT code, 3 runs (54 to 55 atoms): 28 to 70 s each on 8 vCPUs (AMD EPYC, AMD EPYC 9755, Intel Xeon).", "r²SCAN single point of a reference in our DFT code (2 atoms): 6 s on 8 vCPUs (Intel Xeon)."]}